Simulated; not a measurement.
{"formula": "LaAlO3", "space_group": "C2/c", "property": "spin–orbit splittings at the band edges", "method": {"name": "r²SCAN with spin–orbit coupling", "program": "dft", "known_error": "In our tests on 11 semiconductors with no atom heavier than tellurium, r²SCAN's split-off energies were typically 5% under the measured ones (in Carrier and Wei, arXiv:cond-mat/0403409), while its gaps are usually too narrow, and its spin splittings have had only one test against measurement (Sakano et al., arXiv:1205.3005)."}, "notes": ["The bands, and so the gap, were made self-consistent with spin–orbit coupling, with no atom moved.", "The crystal has an inversion, which with time reversal keeps every level twofold, so no band's spins are split.", "Coordinates of k are in the reciprocal axes of the conventional cell.", "The remaining notes are on the crystal's structure and ground state.", "The gap in r²SCAN is typically 20 to 30% too narrow, by our tests."], "structure": {"cell": {"a": 10.322, "b": 9.923, "c": 5.814, "beta": 104.21}, "sites": [["La", "4e", 0, 0.0984, 0.25], ["La", "4e", 0, 0.6756, 0.25], ["Al", "8f", 0.2078, 0.4101, 0.2604], ["O", "8f", 0.1184, 0.1124, 0.6588], ["O", "8f", 0.1232, 0.266, 0.1358], ["O", "8f", 0.1551, 0.4726, 0.5145]], "relaxed_in": "r²SCAN", "starting_structure": "a calculated one from the Alexandria database"}, "values": {"r²SCAN_gap_without_the_coupling_eV": 5.22, "r²SCAN_gap_with_the_coupling_eV": 5.2, "valence_top_at": "near k = (0.54, 0.04, −0.08)", "conduction_bottom_at": "Γ", "valence_spin_splitting_meV": 0, "valence_spin_splitting_coefficient_α_eV_Å": 0, "conduction_spin_splitting_meV": 0, "conduction_spin_splitting_coefficient_α_eV_Å": 0}, "measured": ["Measured on LaAlO3 (R-3c): band gap 5.6 eV (single crystal, optical measurement).", "Measured on LaAlO3 (perovskite, R-3c): band gap 5.6 eV.", "Measured on LaAlO3 (perovskite): band gap 5.6 eV (d-state bandgap)."], "ground_state": {"method": "r²SCAN", "program": "dft", "energy_above_hull_meV_per_atom": 139, "magnetic_order": "none"}, "notes_on_the_results": {"notes": ["Without the coupling, neither edge is a threefold level that lies clear of the other bands, so no split-off energy is given.", "The remaining notes are on the crystal's structure and ground state.", "The crystal lies 139 meV per atom above another structure of this formula, a measured one (COD 1521190) in space group R-3c."]}, "run_times": {"this_property": ["r²SCAN+SOC single point with band energies (20 atoms, 36 k-points, with a search for the band edges over many further k-points): 18 s on 16 vCPUs (AMD EPYC)."]}}